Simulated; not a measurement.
{"formula": "Y2VO5", "space_group": "C2/c", "property": "pair of antisites", "of": {"defect": "V and Y on each other's sites", "charge": 0}, "method": {"name": "r²SCAN+U (U = 1 eV on V) supercell, relaxed in a fixed cell", "program": "dft", "known_error": "It wasn't checked against measurement; in seven tests a larger cell changed it by up to 0.34 eV, and may change it by more where the two atoms aren't neighbours or leave their sites."}, "notes": ["Two nearby atoms of unlike elements, from among V and Y, were exchanged in a ferromagnetic supercell of 96 atoms that repeats every 10.3 Å, and all atoms were relaxed in the fixed cell.", "Only the neutral defect was calculated, though in a crystal with a gap a charged one may cost less.", "An element's sites are numbered in the order in which the structure lists them.", "The remaining notes are on the crystal's structure and ground state.", "r²SCAN+U can choose the wrong magnetic order, or give one to a crystal that really has none.", "A U can give moments to a compound with one d electron that really has none, as it does the metal SrVO₃, and VO₂, whose ions really pair."], "caution": "Some of these results are doubtful; see the notes after them.", "values": {"energy_to_exchange_two_nearby_atoms_eV": 2.5}, "structure": {"cell": {"a": 15.083, "b": 6.828, "c": 10.261, "beta": 121.76}, "sites": [["Y", "8f", 0.0326, 0.2396, 0.4558], ["Y", "8f", 0.1339, 0.1418, 0.8328], ["V", "8f", 0.1856, 0.4037, 0.3102], ["O", "8f", 0.0202, 0.1036, 0.903], ["O", "8f", 0.0781, 0.515, 0.1473], ["O", "8f", 0.1115, 0.191, 0.3084], ["O", "8f", 0.194, 0.1595, 0.6675], ["O", "8f", 0.2064, 0.4299, 0.9577]], "relaxed_in": "r²SCAN+U (U = 1 eV on V)", "starting_structure": "a calculated one from the Materials Project"}, "ground_state": {"method": "r²SCAN+U", "program": "dft", "energy_above_hull_meV_per_atom": 68, "magnetic_order": "ferromagnetic", "kind_of_order_is_decided_in_this_method": false}, "notes_on_the_results": {"notes": ["The cheapest pair is V–Y2 (3.24 Å), whose exchange takes 2.50 eV.", "The mean distance to the atoms that were nearest to each site goes from 1.79 to 2.11 Å with Y on V's site (4 O) and from 2.28 to 2.18 Å with V on Y2's site (6 O, which end at 1.94 to 2.98 Å). The distances that shorten by 0.4 Å or more, to under 3.6 Å, are 1 O–Y from 2.85 to 2.40 Å, 2 O–Y from 3.40 to 2.79 Å, 2 O–O from 3.41 to 2.85 Å and 1 O–O from 3.85 to 3.37 Å. Besides, 2 O move by 0.6 to 0.8 Å.", "The exchanged atoms' moments: V +1.5 μB, against +0.7 on its own site. Each is counted in a sphere whose size follows the atom's shortest bond, so part of a change can come from that. The crystal's gap in r²SCAN+U is 1.17 eV, and the swap leaves no level deep in it, and no free electrons or holes. Its empty levels lie down to about 0.2 eV under the conduction band.", "With a U, electrons can settle in several states. Those beside the swap weren't fully searched, and no start moved an electron between atoms, so a lower state may have been missed.", "A learned potential (PET-OMat) gave DFT its first guesses, and found no other low minimum by pushing the atoms around this pair, leaving aside any in which it goes back. Also relaxed: V–Y2 (3.60 Å), 0.12 eV higher; V–Y1 (3.17 Å), 0.21 eV higher; V–Y1 (3.53 Å), 0.39 eV higher.", "The remaining notes are on the crystal's structure and ground state.", "The magnetic order is undecided, since the lowest states are too close to rank with confidence.", "The gap depends on the order: in r²SCAN+U and on the same k-points, another state, with opposed spins and no net moment, has a gap that is 0.10 eV wider."]}, "run_times": {"this_property": ["The learned potential PET-OMat, relaxations of a supercell with an antisite pair (96 atoms, 4 defect positions): 2.9 min on 16 vCPUs (AMD EPYC).", "r²SCAN+U relaxation in a fixed cell, 5 runs (96 atoms, 6 k-points, spin-polarised): from 2.9 min (6 steps) to 19 min (34 steps) on 16 vCPUs (AMD EPYC), summing to 53 min.", "r²SCAN+U single point, 6 runs (96 atoms, spin-polarised): from 90 s to 3.0 min (both of those: 6 k-points) on 16 vCPUs (AMD EPYC), summing to 12 min.", "r²SCAN+U single point, 2 runs (32 atoms, spin-polarised): 20 s (18 k-points) and 45 s (36 k-points) on 4 vCPUs (Intel Xeon 6975P-C).", "Together these used 18 vCPU-hours.", "Its runs, timed or not, include those on the perfect crystal."]}}